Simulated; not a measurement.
{"formula": "YRu4Si2", "space_group": "P4_2/mnm", "property": "electric field gradients and quadrupole couplings", "method": {"name": "r²SCAN", "program": "dft", "known_error": "In our tests on 74 crystals, 83 quadrupole couplings of various elements lay typically 10% from the measured ones, and within 25% four times in five, though small ones can be far off."}, "notes": ["The gradients are for atoms at rest. Vzz is the tensor's principal value of largest size. A coupling is the size of eQVzz/h, for the isotope's tabulated quadrupole moment Q (Stone, IAEA, INDC(NDS)-0833, 2021)."], "caution": "Some of these results are doubtful; see the notes after them.", "structure": {"cell": {"a": 7.469, "c": 3.844}, "sites": [["Y", "2a", 0, 0, 0], ["Ru", "8i", 0.1591, 0.5786, 0], ["Si", "4f", 0.2816, 0.2816, 0]], "relaxed_in": "r²SCAN", "starting_structure": "a calculated one from the Alexandria database"}, "values": {"sites": {"Y": {"Vzz_1e21_V_per_m2": -3.13, "asymmetry": 0.53}, "Ru": {"Vzz_1e21_V_per_m2": 3.14, "asymmetry": 0.48, "Vzz_axis": "along c", "isotope": "101Ru", "quadrupole_coupling_size_MHz": 34.9, "highest_NQR_line_MHz": 10.1}, "Si": {"Vzz_1e21_V_per_m2": 2.22, "asymmetry": 0.82}}}, "ground_state": {"method": "r²SCAN", "program": "dft", "energy_above_hull_meV_per_atom": 53, "magnetic_order": "none"}, "notes_on_the_results": {"notes": ["By Löwdin's projections, Ru's d orbitals hold 7.34 electrons, and dxy + dx²−y² − (dxz + dyz)/2 − dz² is +0.03, with z along the axis of Vzz. These counts move charge from anions to cations, so they compare only between sites with like neighbours, and to about 0.03 electron. A positive imbalance makes Vzz more positive, but uneven p orbitals, which aren't counted, often outweigh it.", "At Y and Si, a coarser mesh of k-points may change the gradient by up to a quarter, or by 0.04 × 10²¹ V/m² where it is small.", "Where the asymmetry is near 1, Vzz's sign and axis say little."]}, "run_times": {"this_property": ["r²SCAN single point with electric field gradients (14 atoms, 882 k-points): 6 s on 16 vCPUs (AMD EPYC).", "r²SCAN single point with electric field gradients (14 atoms, 400 k-points): 12 s on 4 vCPUs (AMD EPYC).", "r²SCAN single point (14 atoms, 400 k-points): 19 s on 4 vCPUs (AMD EPYC).", "Together these used 3.7 vCPU-minutes."]}}